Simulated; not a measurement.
{"formula": "NiPdO3", "space_group": "Imm2", "property": "orbital make-up of the electronic states", "method": {"name": "r²SCAN+U (U = 2.4 eV on Ni), with Löwdin's projections of the states", "program": "our DFT code", "known_error": "In our tests on eleven compounds of Cr to Ni, VASP's U, which acts on other orbitals than our DFT code's, gave the d states 1 to 9 points more of the valence edge, in one made the lowest empty state another band's, and moved the d states' centre up by up to 0.4 eV and the anion's p down by up to 0.6 in the five where those were compared, while another choice of orbitals often changes a share by 10 to 60% of itself."}, "notes": ["Our DFT code projects the states on free atoms' orbitals, made orthogonal by Löwdin's method, and our own script averages over energy, so counts and shares are approximate.", "A shell's centre is the mean energy of the middle 80% of its filled states, over all its element's atoms, and its marks are the means around their 10% and 90% points. Its count includes its share of the bonds, so a formally empty shell has one too.", "What a shell has below the lowest energy that is counted, as in the 2s bands of N, O and F, is left out, so its count can be short.", "Energies are from the Fermi level, and states are counted down to −12 eV. A shell may have gaps between its marks, so its centre is a mean and needn't be a level. Weight in a distant band can pull a mark far out, and the centre too.", "The U lowers the filled states of the shell that it acts on and raises the empty ones, so these figures depend on its size.", "Densities of states are of both spins, and are converged to about 5%, except beside narrow peaks and in dips. Those at the Fermi level are averaged over about 0.1 eV, so beside a steep edge they take in its tail.", "The rest of the states lies in shells that aren't named, such as most elements' outer s, or in no orbital, as between the atoms. Most metals' empty p shells aren't projected on, so their neighbours' counts and shares take in part of that weight.", "The remaining notes are on the crystal's structure and ground state.", "r²SCAN+U can choose the wrong magnetic order, or give one to a crystal that really has none."], "caution": "The crystal's structure or ground state is in some doubt; see the notes after the results.", "values": {"filled_shells": {"Ni 3d": {"electrons_per_atom": 8.2, "centre_eV": -3.18, "lower_mark_eV": -6.0, "upper_mark_eV": -1.4}, "Pd 4d": {"electrons_per_atom": 7.9, "centre_eV": -4.24, "lower_mark_eV": -6.9, "upper_mark_eV": -1.4}, "O 2p": {"electrons_per_atom": 4.9, "centre_eV": -3.82, "lower_mark_eV": -6.8, "upper_mark_eV": -0.9}}, "states_at_the_fermi_level_per_eV_per_atom": 0.049, "mean_states_per_eV_per_atom_in_ranges_from_the_fermi_level": {"−1.5 to 0 eV": 0.6, "−0.3 to 0 eV": 0.088, "0 to 0.3 eV": 0.097, "0 to 1.5 eV": 0.28}, "shares_at_the_fermi_level_percent": {"O 2p": 51, "Pd 4d": 36, "Ni 3d": 7, "the rest": 6}, "states_at_the_fermi_level_per_eV_per_atom_of_its_element": {"Ni 3d": 0.017, "Pd 4d": 0.088, "O 2p": 0.041}}, "structure": {"cell": {"a": 2.988, "b": 3.971, "c": 9.248}, "sites": [["Ni", "2a", 0, 0, 0], ["Pd", "2a", 0, 0, 0.309], ["O", "2b", 0, 0.5, 0.3548], ["O", "2b", 0, 0.5, 0.6619], ["O", "2b", 0, 0.5, 0.9554]], "relaxed_in": "r²SCAN+U (U = 2.4 eV on Ni)", "starting_structure": "a calculated one from the Alexandria database"}, "ground_state": {"method": "r²SCAN+U", "program": "our DFT code", "energy_above_hull_meV_per_atom": 123, "magnetic_order": "antiferromagnetic"}, "notes_on_the_results": {"notes": ["Within 1.5 eV of the Fermi level the density of states, per eV and atom and averaged over about 0.1 eV, is highest (1.18) at −0.70 eV. It stays above half of that from −1.23 to −0.48 eV. Within 1.5 eV of the Fermi level it is lowest (0.044) at −0.05 eV.", "The remaining notes are on the crystal's structure and ground state.", "The crystal lies 123 meV per atom above another structure of this formula, one built by analogy with a form of NiVO₃, in space group R-3.", "The electrons with a U may settle in several states, and this is the lowest that a search found in this cell.", "The crystal comes out as a metal with its U, which suits insulators: a U favours moments, and an order of charges or orbitals that would open a gap can be missed."]}, "run_times": {"this_property": ["Our DFT code, r²SCAN+U single point with density of states (10 atoms, 648 k-points, 3,584-point k-mesh for the density of states, spin-polarised): 78 s on 16 vCPUs (AMD EPYC)."]}}